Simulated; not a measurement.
{"formula": "Rb2Ag(BF4)F2", "space_group": "P1", "property": "electric field gradients and quadrupole couplings", "method": {"name": "r²SCAN", "program": "dft", "known_error": "In our tests on 74 crystals, 83 quadrupole couplings of various elements lay typically 10% from the measured ones, and within 25% four times in five, though small ones can be far off."}, "notes": ["The gradients are for atoms at rest. Vzz is the tensor's principal value of largest size. A coupling is the size of eQVzz/h, for the isotope's tabulated quadrupole moment Q (Stone, IAEA, INDC(NDS)-0833, 2021). A site's number counts its element's sites in the structure's order.", "The remaining notes are on the crystal's structure and ground state.", "r²SCAN puts Cu's and Ag's filled d levels too high, so such a compound's gap is typically 1 to 2 eV too narrow, and can close."], "values": {"sites": {"Rb1": {"Vzz_1e21_V_per_m2": 2.02, "asymmetry": 0.28, "isotope": "87Rb", "quadrupole_coupling_size_MHz": 6.52, "highest_NQR_line_MHz": 3.3}, "Rb2": {"Vzz_1e21_V_per_m2": 1.86, "asymmetry": 0.24, "isotope": "87Rb", "quadrupole_coupling_size_MHz": 6.0, "highest_NQR_line_MHz": 3.03}, "Ag": {"Vzz_1e21_V_per_m2": -17.2, "asymmetry": 0.08}, "B": {"Vzz_1e21_V_per_m2": 0.118, "asymmetry": 0.31, "Vzz_axis": "towards a neighbouring F", "isotope": "11B", "quadrupole_coupling_size_MHz": 0.116, "highest_NQR_line_MHz": 0.059}, "F1": {"Vzz_1e21_V_per_m2": 7.29, "asymmetry": 0.11}, "F2": {"Vzz_1e21_V_per_m2": 7.61, "asymmetry": 0.02}, "F3": {"Vzz_1e21_V_per_m2": 13.8, "asymmetry": 0.03}, "F4": {"Vzz_1e21_V_per_m2": 14.1, "asymmetry": 0.04}, "F5": {"Vzz_1e21_V_per_m2": 14.1, "asymmetry": 0.03}, "F6": {"Vzz_1e21_V_per_m2": 14.0, "asymmetry": 0.02}}}, "structure": {"cell": {"a": 5.088, "b": 5.557, "c": 6.906, "alpha": 68.96, "beta": 70.57, "gamma": 89.61}, "sites": [["Rb", "1a", 0, 0, 0], ["Rb", "1a", 0.4793, 0.4479, 0.084], ["Ag", "1a", 0.2331, 0.7228, 0.5442], ["B", "1a", 0.6849, 0.1836, 0.5708], ["F", "1a", 0.0725, 0.5506, 0.8935], ["F", "1a", 0.4137, 0.8956, 0.1947], ["F", "1a", 0.4147, 0.2157, 0.5578], ["F", "1a", 0.6882, 0.9243, 0.6996], ["F", "1a", 0.7457, 0.3442, 0.6708], ["F", "1a", 0.8809, 0.25, 0.3562]], "relaxed_in": "r²SCAN", "starting_structure": "a calculated one from the Alexandria database"}, "ground_state": {"method": "r²SCAN", "program": "dft", "energy_above_hull_meV_per_atom": 34, "magnetic_order": "none"}, "notes_on_the_results": {"notes": ["By Löwdin's projections, B's p orbital along the axis of Vzz holds 0.52 electrons, and the two across it 0.52 each on average. These counts move charge from anions to cations, so they compare only between sites with like neighbours, and to about 0.03 electron. In our tests an imbalance of under 0.2 electron followed the gradient poorly."]}, "run_times": {"this_property": ["r²SCAN single point with electric field gradients (10 atoms, 280 k-points): 18 s on 16 vCPUs (Intel Xeon).", "r²SCAN single point (10 atoms, 280 k-points): 21 s on 16 vCPUs (Intel Xeon).", "Together these used 10 vCPU-minutes."]}}